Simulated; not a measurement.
{"property": "formation energy and charge levels of a defect in a 2D semiconductor or insulator", "host": "monolayer phosphorene (black phosphorus)", "formula": "P", "defect": "Pb on a site of P", "symbol": "Pb_P", "series": ["Atoms on a site of P, in monolayer phosphorene, with what is put in changing", "Monolayers with Pb on the site of an atom, with the host changing"], "method": "Plane-wave PAW DFT in our DFT code, on a free-standing monolayer that repeats only in its plane, with no symmetry and no vibrations. r²SCAN+rVV10 made 83 rough relaxations in a cell of 48 sites at one k-point, from different sites, remade bonds, random moves and net spins, and from the lowest neutral shapes among 120 relaxations in a learned potential. The search had no starts from the learned potential PET-MAD. In 3,051 other cases its starts gave a neutral form over 0.1 eV (4% of a typical gap) below the other first starts' in 1.0%, and such a form of another defect in 2.4%. That test covered only neutral states. r²SCAN+rVV10 relaxed the lowest few at each charge in the main cell of 144 sites at Γ, and HSE06, which has no dispersion here, relaxed the lowest few of those, and each charge's shape at the next. r²SCAN+rVV10 also tried HSE06's lowest. rev-vdW-DF2 relaxed only r²SCAN+rVV10's lowest, or failing that HSE06's. Each of these three functionals has its own lattice, which is held. Forces were brought under 0.025 eV/Å. The charges from −2 to +2 were tried. The screened hybrid is a single point on HSE06's structure. It is r²SCAN with a share of exact exchange that follows the sheet's calculated screening, from 7% at short range to 100% at long range. Spin–orbit coupling is only in the values that name it, which are single points with any moment along the normal. Each listed charge's lowest state in the main cell was tested by our DFT code's search for lower electronic states. A charged cell is corrected to a lone defect by our own form of the dielectric-slab correction (after Komsa and others, Phys. Rev. X 4, 031044), with r²SCAN+rVV10's static polarisabilities and the far atoms' potentials.", "lab_check_and_known_error": "This kind missed its lab check for levels, sites and ionisation energies, and passed it for the type of doping. The levels were measured by tunnelling in Mo and W dichalcogenides on substrates, while these sheets are free, and are themselves uncertain by 0.1 to 0.35 eV. With spin–orbit shifts added, HSE06's one-electron levels missed 21 measured depths by 0.30 eV on average (14% of the gap, against a mark of 10%), mostly by being shallower, and ordered 87% of clearly different pairs rightly. Its charge transition levels missed 12 by 0.29 eV (15%), the screened hybrid's by 0.27 (14%), and both ordered only 55% rightly. HSE06 had the measured type of doping in 24 of 26 cases, and the site, shape or spin in 10 of 14, some of them measured on thicker crystals, and two hosts' ionisation energies missed by 3% on average. Before doubtful measurements were set aside those were 25 of 29, 10 of 15 and, for three hosts, 6%. No formation energy was checked against a measurement. In r²SCAN+rVV10, and mostly in Mo and W dichalcogenides, a cell about twice as large moved formation energies and levels by 0.02 eV on average (under 1% of the mean energy or gap), though a shallow carrier's can move by 0.2. In that functional VASP repeated 49 formation energies to 0.02 eV on average (0.7% of their mean size), and 99 levels to under 0.01 eV (0.3% of the gap). In 59 cases from across this kind, a search with three times the starts found an HSE06 state that was over 0.1 eV lower (4% of a typical gap) at 10 of 195 charges, by up to 0.85 eV, though at none in a Mo or W dichalcogenide.", "definitions": "A defect counts as named while its guests stay near their sites and no other atom leaves its own by most of a bond. Other defects of the same atoms, such as swaps, weren't searched in full. Charge transition levels are thermodynamic, between the lowest shapes and spins found at each charge, and include the weakly screened energy of charging a sheet in vacuum. Of the band gaps, only the screened hybrid's and G₀W₀'s have that energy too, so a level just beyond another method's edge (a negative depth) can be inside a free sheet's gap. The screened hybrid's depths can be a few tenths of an eV too large, as its gap is mostly wider than G₀W₀'s and lacks spin–orbit coupling. A substrate or a dielectric would narrow the gap, and make donors and acceptors shallower. A carrier spreads over the cell if its mean weight on the outer half of the atoms is over 60% of that on all. A charge that is only such a carrier isn't counted, and a method that doesn't hold a charge has no value for its levels. A defect that is positive at mid-gap acts as a donor, and one that is negative as an acceptor, while a neutral one may still be a deep trap. There two charges are given where a level lies within 0.1 eV, and a neutral defect's spread carrier counts as given up. The screening length is 2π times the in-plane polarisability. One-electron levels are Kohn–Sham eigenvalues above that method's valence band, aligned by the far atoms with no charge correction. They're among the ten bands on either side of the last filled one, less those that spread over the cell. Without spin or spin–orbit coupling each holds two electrons. HSE06's solid reservoirs have r²SCAN+rVV10's cells, which are scaled to its own minimum unless they hold layers, chains or molecules. In a limit that is rich in one of the host's elements, the monolayer sets the other's, and no further compound is considered. A method in which the monolayer is unstable against its elements has no such limits. Heights count from the bent sheet, and nearest atoms are in Å from the defect's middle, with z along the normal. Moments are Hirshfeld's. A small v is a vacancy.", "notes": ["At the charge +2, r²SCAN+rVV10 didn't hold a further hole at the defect.", "At the charge -2, r²SCAN+rVV10 didn't hold a further electron at the defect."], "host_values": {"lattice_constants_Å": {"HSE06": [3.284, 4.583], "r²SCAN+rVV10": [3.288, 4.587], "rev-vdW-DF2": [3.309, 4.541]}, "bonds_in_HSE06_Å": {"P–P": [2.2, 2.23]}, "band_gap_eV": {"HSE06": 1.6, "screened hybrid": 2.15, "r²SCAN+rVV10": 1.03, "rev-vdW-DF2": 0.78, "r²SCAN+rVV10 with spin–orbit coupling": 1.03, "G₀W₀ from r²SCAN, on HSE06's structure": 2.18}, "valence_band_from_the_vacuum_eV": {"HSE06": -5.46, "screened hybrid": -5.76, "r²SCAN+rVV10": -5.2, "rev-vdW-DF2": -5.16, "r²SCAN+rVV10 with spin–orbit coupling": -5.2}, "static_screening_length_in_r²SCAN+rVV10_Å": 32.4}, "formation_energy_when_neutral_eV": {"caution": "Some of these results are doubtful; see the notes after them.", "from fcc Pb and black P": {"HSE06": 1.29, "r²SCAN+rVV10": 1.04, "rev-vdW-DF2": 0.99}, "with P from the monolayer itself": {"HSE06": 1.3, "r²SCAN+rVV10": 1.13, "rev-vdW-DF2": 1.09}, "notes_on_the_results": {"caution": ["The defect overlaps its images, so this value depends on the cell's size. In r²SCAN+rVV10 it moves by +0.12 eV from Γ to the zone's boundary."]}}, "charge_with_the_Fermi_level_at_mid_gap": {"HSE06": "-1", "screened hybrid": "-1", "r²SCAN+rVV10": "0 or -1", "rev-vdW-DF2": "0"}, "charges_stable_within_the_gap": {"HSE06": [0, -1], "screened hybrid": [0, -1]}, "charge_transition_levels": [{"transition": "(+1/0)", "from_the_vacuum_eV": {"HSE06": -5.63, "screened hybrid": -5.77, "r²SCAN+rVV10": -5.81, "rev-vdW-DF2": -5.71, "r²SCAN+rVV10 with spin–orbit coupling": -5.8}, "above_the_valence_band_eV": {"HSE06": -0.18, "screened hybrid": -0.01, "r²SCAN+rVV10": -0.62, "rev-vdW-DF2": -0.55, "r²SCAN+rVV10 with spin–orbit coupling": -0.61}, "below_the_conduction_band_eV": {"HSE06": 1.77, "screened hybrid": 2.16, "r²SCAN+rVV10": 1.65, "rev-vdW-DF2": 1.34, "r²SCAN+rVV10 with spin–orbit coupling": 1.64}}, {"transition": "(0/-1)", "caution": "Some of these results are doubtful; see the notes after them.", "from_the_vacuum_eV": {"HSE06": -4.83, "screened hybrid": -4.79, "r²SCAN+rVV10": -4.67, "rev-vdW-DF2": -4.65, "r²SCAN+rVV10 with spin–orbit coupling": -4.67}, "above_the_valence_band_eV": {"HSE06": 0.63, "screened hybrid": 0.96, "r²SCAN+rVV10": 0.53, "rev-vdW-DF2": 0.5, "r²SCAN+rVV10 with spin–orbit coupling": 0.53}, "below_the_conduction_band_eV": {"HSE06": 0.96, "screened hybrid": 1.19, "r²SCAN+rVV10": 0.51, "rev-vdW-DF2": 0.28, "r²SCAN+rVV10 with spin–orbit coupling": 0.5}, "notes_on_the_results": {"caution": ["The defect overlaps its images, so this value depends on the cell's size. In r²SCAN+rVV10 it moves by -0.14 eV from Γ to the zone's boundary."]}}], "agreement_of_the_methods": "HSE06, r²SCAN+rVV10 and rev-vdW-DF2 agree on the sign of the formation energy from the elements, and span 0.30 eV, or 23% of the largest. HSE06, screened hybrid, r²SCAN+rVV10 and rev-vdW-DF2 disagree on its charge at mid-gap, though a level lies close to there. From the vacuum, the 4 functionals' (+1/0) levels span 0.18 eV, or 11% of HSE06's gap. From the vacuum, the 4 functionals' (0/-1) levels span 0.18 eV, or 11% of HSE06's gap.", "states": [{"charge": 1, "method": "HSE06", "net_spin_μB": 0, "structure": "One P lies 0.66 Å inwards and 0.89 Å sideways from a site of P, with 3 P at 2.20, 2.27 and 2.34 Å and 1 Pb at 2.73 Å. One Pb lies 1.36 Å outwards and 0.30 Å sideways from a site of P, with 2 P at 2.67 and 2.73 Å. From it, that site's other neighbours are 1 P at 3.76 Å. Those two sites are 2.20 Å apart, in one plane of atoms. The sheet bends by 0.5 Å across the cell.", "Bader_charges_e": ["P -0.23", "Pb +0.86"], "one_electron_levels_in_the_gap_eV": {"HSE06": ["1.11: empty, 63% on P, 37% on Pb", "1.40: empty, 85% on P, 15% on Pb", "1.48: empty, 93% on P, 7% on Pb"], "r²SCAN+rVV10 with spin–orbit coupling": ["0.58 (×2): empty", "0.93 (×2): empty"]}, "charge_correction_eV": 0.64, "nearest_atoms": ["P -0.62 0.17 0.08", "Pb 0.86 -0.72 2.20", "P -2.59 -0.77 0.34", "P -0.81 1.88 -1.41", "P 0.40 -1.21 -1.50", "P 2.53 1.13 1.24", "P -4.08 0.85 0.57", "P 2.20 -3.39 0.89", "P -2.73 -1.59 -1.72", "P 2.21 -2.44 -1.12", "P 2.39 1.77 -0.89", "P 4.11 -0.36 1.10", "P -2.52 4.03 0.93"], "next_states_found": [{"higher_by_eV": {"HSE06": 0.06}, "net_spin_μB": 0, "structure": "One Pb lies 0.84 Å outwards and 0.16 Å sideways from a site of P, with 3 P at 2.66 (×2) and 2.84 Å. The sheet bends by 0.3 Å across the cell."}]}, {"charge": 0, "method": "HSE06", "net_spin_μB": 1, "structure": "One Pb lies 0.83 Å outwards and 0.23 Å sideways from a site of P, with 3 P at 2.67 (×2) and 2.82 Å. The sheet bends by 0.2 Å across the cell.", "largest_moments_μB": ["P 0.15", "P 0.07", "P 0.07", "P 0.06", "P 0.06"], "Bader_charges_e": ["Pb +0.70"], "one_electron_levels_in_the_gap_eV": {"HSE06": ["0.33: down, empty, 94% on P, 6% on Pb"], "r²SCAN+rVV10 with spin–orbit coupling": ["0.17: empty"]}, "nearest_atoms": ["Pb 0.00 0.00 2.09", "P 0.00 -0.61 -0.66", "P -1.83 1.81 1.38", "P 1.82 1.81 1.38", "P -1.67 2.46 -0.71", "P 1.66 2.46 -0.72", "P -1.65 -2.03 -0.87", "P 1.64 -2.03 -0.88", "P 3.38 0.30 1.27", "P -3.39 0.30 1.27"], "next_states_found": [{"higher_by_eV": {"HSE06": 0.74}, "net_spin_μB": 1, "structure": "One P lies 0.64 Å inwards and 0.86 Å sideways from a site of P, with 3 P at 2.21, 2.26 and 2.35 Å and 1 Pb at 2.66 Å. One Pb lies 1.71 Å outwards and 1.02 Å sideways from a site of P, with 2 P at 2.66 and 2.68 Å. From it, that site's other neighbours are 1 P at 4.36 Å. Those two sites are 2.21 Å apart, in one plane of atoms. The sheet bends by 0.4 Å across the cell."}]}, {"charge": -1, "method": "HSE06", "net_spin_μB": 0, "structure": "One Pb lies 0.80 Å outwards and 0.25 Å sideways from a site of P, with 3 P at 2.69 (×2) and 2.75 Å. The sheet bends by 0.2 Å across the cell.", "Bader_charges_e": ["Pb +0.66"], "one_electron_levels_in_the_gap_eV": {"HSE06": ["0.23: filled, 95% on P, 5% on Pb"], "r²SCAN+rVV10 with spin–orbit coupling": ["0.21 (×2): filled"]}, "charge_correction_eV": 0.59, "nearest_atoms": ["Pb 0.00 0.00 1.98", "P 0.00 -0.60 -0.71", "P 1.85 1.85 1.35", "P -1.85 1.85 1.35", "P 1.66 2.51 -0.74", "P -1.66 2.51 -0.75", "P 3.37 0.30 1.16", "P -3.37 0.30 1.15"]}], "lowest_neutral_shapes_of_the_search": [{"method": "r²SCAN+rVV10, roughly, in the small cell", "above_the_lowest_eV": 0.0, "net_spin_μB": 1, "structure": "One Pb lies 0.79 Å outwards and 0.25 Å sideways from a site of P, with 3 P at 2.66 (×2) and 2.86 Å."}, {"method": "r²SCAN+rVV10, roughly, in the small cell", "above_the_lowest_eV": 0.58, "net_spin_μB": 1, "structure": "One P lies 0.66 Å inwards and 0.86 Å sideways from a site of P, with 3 P at 2.19, 2.27 and 2.39 Å and 1 Pb at 2.66 Å. One Pb lies 1.66 Å outwards and 1.26 Å sideways from a site of P, with 2 P at 2.66 and 2.68 Å. From it, that site's other neighbours are 1 P at 4.46 Å. Those two sites are 2.20 Å apart, in one plane of atoms. The sheet bends by 0.3 Å across the cell."}, {"method": "r²SCAN+rVV10, roughly, in the small cell", "above_the_lowest_eV": 0.76, "net_spin_μB": 1, "structure": "One P lies 0.09 Å outwards and 1.21 Å sideways from a site of P, with 2 P at 2.20 and 2.24 Å and 1 Pb at 2.78 Å. From it, that site's other neighbours are 1 P at 3.75 Å. One Pb lies 1.04 Å outwards and 1.07 Å sideways from a site of P, with 4 P at 2.79 (×2), 2.85 and 3.00 Å. From it, that site's other neighbours are 1 P at 3.90 Å. Those two sites are 2.21 Å apart, in one plane of atoms. The sheet bends by 0.2 Å across the cell."}], "run_times": ["r²SCAN+rVV10 single point in our DFT code (48 atoms): 12 s on 4 vCPUs (AMD EPYC).", "r²SCAN+rVV10 rough relaxations of the search, up to eight in turn, in our DFT code, 17 runs (48 atoms): 49 to 2,001 s each on 4 vCPUs (AMD EPYC 9755).", "relaxations with a learned potential, and not DFT (48 atoms): 2 s on one shared H100.", "r²SCAN+rVV10 single point in our DFT code, 5 runs (144 atoms): 32 to 173 s each on 16 vCPUs (AMD EPYC, AMD EPYC 9755).", "r²SCAN+rVV10 relaxation in our DFT code, 8 runs (144 atoms): 103 to 836 s each on 16 vCPUs (AMD EPYC 9755, Intel Xeon 6975P-C, Intel Xeon Platinum 8488C).", "HSE06 single point in our DFT code (144 atoms): 13 s on one H200.", "HSE06 relaxation in our DFT code, 5 runs (144 atoms): 14 to 35 s each on one H100.", "HSE06 search for a lower electronic state in our DFT code, 4 runs (144 atoms): 26 to 34 s each on one H100.", "r²SCAN+rVV10 search for a lower electronic state in our DFT code, 3 runs (144 atoms): 223 to 270 s each on 16 vCPUs (AMD EPYC 9755, Intel Xeon 6975P-C).", "screened hybrid single point in our DFT code (144 atoms): 35 s on one H200.", "screened hybrid single point with a search for a lower electronic state in our DFT code, 3 runs (144 atoms): 40 to 105 s each on one H100.", "rev-vdW-DF2 single point in our DFT code (144 atoms): 20 s on 16 vCPUs (AMD EPYC).", "rev-vdW-DF2 relaxation with a search for a lower electronic state in our DFT code, 3 runs (144 atoms): 141 to 337 s each on 16 vCPUs (AMD EPYC 9755).", "r²SCAN+rVV10 spin–orbit single point in our DFT code (144 atoms): 10 s on one H100.", "r²SCAN+rVV10 spin–orbit single point with a search for a lower electronic state in our DFT code, 3 runs (144 atoms): 12 to 24 s each on one H100."]}